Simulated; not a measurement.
{"formula": "BaLaAg10", "space_group": "Pmmm", "property": "optical response and colour of a metal", "method": {"name": "r²SCAN", "program": "dft", "known_error": "In our tests on 21 metals, its reflectance near 633 nm missed the measured one by 4 percentage points in the median, but by 19 to 28 in copper, TiN and AuAl₂, and in an earlier test by 38 in VN."}, "notes": ["The spectrum is that of independent particles, without local fields or spin–orbit coupling. The free electrons' damping isn't calculated, but taken as 0.1 eV. The transitions between bands are smeared by 0.1 eV, and their lifetimes, which would smooth peaks and dips, are left out.", "A reflectance is a flat surface's at normal incidence, and the colour is that of its mirror reflection in daylight. They and ε are means over polarisations. The film is free-standing and has that mean ε, and the sunlight is AM1.5G. The sphere is far smaller than the wavelength, and a value for a range is a mean over photon energy.", "r²SCAN puts the filled d bands of Ag too high, so any transitions from them begin too low, in a true metal by some tenths of an eV. r²SCAN misplaces the f levels of La, so the transitions from or to them are unreliable.", "The lowest plasmon is taken as the first energy at which ε₁ rises through zero with an ε₂ under 2, or under 5 if that zero is sharp. The strongest peak of energy loss can lie far higher."], "values": {"unscreened_plasma_energy_of_free_electrons_eV": 4.26, "least_unscreened_plasma_energy_over_polarisations_eV": 3.08, "polarisation_of_plasmon_and_onset": "along a", "lowest_plasmon_eV": 3.26, "interband_onset_eV": null, "width_of_clear_window_above_plasmon_eV": 0.0, "reflectance_percent": {"450 nm": 57, "550 nm": 68, "633 nm": 71, "650 nm": 71}, "permittivity_at_633_nm": {"ε1": -10, "ε2": 10}, "interband_ε2": {"0.5 eV": 84, "0.75 eV": 50, "1 eV": 25, "1.25 eV": 17, "1.5 eV": 12, "2 eV": 9.3, "3 eV": 4.0, "5 eV": 4.9}, "plasmonic_quality_−ε1/ε2_at_633_nm": 1.0, "colour_CIELAB": {"L*": 86, "a*": -1, "b*": 9, "C*": 9}, "sunlight_absorbed_by_an_opaque_piece_percent": 29, "daylight_through_a_10_nm_film_percent": 44, "width_of_hyperbolic_range_eV": 0.0, "absorption_of_a_small_sphere_in_water_um2_per_um3": {"400 to 700 nm": 43, "700 to 1350 nm": 4.8}, "mean_interband_ε2_from_800_to_2500_nm": 33}, "structure": {"cell": {"a": 4.611, "b": 5.755, "c": 9.932}, "sites": [["Ba", "1a", 0, 0, 0], ["La", "1g", 0, 0.5, 0.5], ["Ag", "1d", 0.5, 0, 0.5], ["Ag", "1f", 0.5, 0.5, 0], ["Ag", "2q", 0, 0, 0.3392], ["Ag", "2r", 0, 0.5, 0.1735], ["Ag", "4v", 0.5, 0.2562, 0.259]], "relaxed_in": "r²SCAN", "starting_structure": "a calculated one from the Alexandria database"}, "ground_state": {"method": "r²SCAN", "program": "dft", "energy_above_hull_meV_per_atom": 21, "magnetic_order": "none"}, "notes_on_the_results": {"notes": ["The free electrons' plasma energy is 4.26 eV (5.9 along a, 3.1 along b and 3.1 along c). The plasmon is given for light polarised along a, where the crystal conducts best. With the transitions between bands, the lowest plasmon lies at 3.26 eV, where that polarisation's ε₁ rises through zero and ε₂, with the free electrons' part, is 2.0. By axis, the lowest plasmons are: 3.26 eV along a, none under 8 eV (a zero at 3.32 eV is too damped) along b and none under 8 eV (a zero at 3.40 eV is too damped) along c.", "Up to 8 eV, the mean ε₂ of the transitions between bands has a local peak of 6.1 at 4.4 eV. For light polarised along a, the ε₂ of the transitions between bands is already over 1 at 0.3 eV, the lowest energy that is looked at, so no onset is given. It is over 1 at the plasmon, so no clear window, in which it would stay under 1, opens there.", "At 633 nm, by axis, ε is −13 + 4.9i along a, −8.7 + 13i along b and −9.8 + 13i along c. Depending on the polarisation, it reflects 83% along a, 63% along b and 66% along c, a contrast of 20 points.", "Between 0.5 and 5 eV, a small sphere of it in water absorbs with its most prominent peak at 2.88 eV, where its cross-section for each volume is 85 μm² per μm³ and ε is −3.1 + 2.1i for the polarisation that absorbs most. The sphere's plasmon needs ε₁ near −3.5 and a small ε₂.", "From 4.31 eV to 4.54 eV, ε₁ is negative for one polarisation and positive for another, and that is the widest of several such stretches. But to count as hyperbolic it has to be larger in size than ε₂ in both, and no such range is 0.05 eV wide. Within that stretch it comes nearest at 4.50 eV, where ε is 0.35 + 6.0i along a, −0.35 + 6.0i along b and −0.29 + 6.1i along c."]}, "run_times": {"this_property": ["r²SCAN single point with independent-particle optics (12 atoms, 252 k-points, 126-point k-mesh for the optics, 199 bands, k·p interpolation between the k-points): 3.4 min on 4 vCPUs (Intel Xeon)."]}}